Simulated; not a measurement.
{"formula": "Sr2Ni3Ge5", "space_group": "Ibam", "property": "electric field gradients and quadrupole couplings", "method": {"name": "r²SCAN", "program": "our DFT code", "known_error": "In our tests on 74 crystals, 83 quadrupole couplings of various elements lay typically 10% from the measured ones, and within 25% four times in five, though small ones can be far off."}, "notes": ["The gradients are for atoms at rest. Vzz is the tensor's principal value of largest size. A coupling is the size of eQVzz/h, for the isotope's tabulated quadrupole moment Q (Stone, IAEA, INDC(NDS)-0833, 2021). A site's number counts its element's sites in the structure's order."], "caution": "Some of these results are doubtful; see the notes after them.", "values": {"sites": {"Sr": {"Vzz_1e21_V_per_m2": 1.64, "asymmetry": 0.32, "isotope": "87Sr", "quadrupole_coupling_size_MHz": 12.1, "highest_NQR_line_MHz": 2.0}, "Ni1": {"Vzz_1e21_V_per_m2": -0.4, "asymmetry": 0.77, "isotope": "61Ni", "quadrupole_coupling_size_MHz": 1.57, "highest_NQR_line_MHz": 0.859}, "Ni2": {"Vzz_1e21_V_per_m2": -2.81, "asymmetry": 0.1, "isotope": "61Ni", "quadrupole_coupling_size_MHz": 11.0, "highest_NQR_line_MHz": 5.52}, "Ge1": {"Vzz_1e21_V_per_m2": -6.37, "asymmetry": 0.63, "Vzz_axis": "along a", "isotope": "73Ge", "quadrupole_coupling_size_MHz": 30.2, "highest_NQR_line_MHz": 4.87}, "Ge2": {"Vzz_1e21_V_per_m2": -11.7, "asymmetry": 0.25, "Vzz_axis": "at 49° to its shortest bond (to Ni)", "isotope": "73Ge", "quadrupole_coupling_size_MHz": 55.5, "highest_NQR_line_MHz": 9.21}, "Ge3": {"Vzz_1e21_V_per_m2": -9.45, "asymmetry": 0.31, "Vzz_axis": "at 28° to its shortest bond (to Ni)", "isotope": "73Ge", "quadrupole_coupling_size_MHz": 44.8, "highest_NQR_line_MHz": 7.41}}}, "structure": {"cell": {"a": 10.037, "b": 11.94, "c": 5.952}, "sites": [["Sr", "8j", 0.2415, 0.3682, 0], ["Ni", "4a", 0, 0, 0.25], ["Ni", "8j", 0.1125, 0.6303, 0], ["Ge", "4b", 0.5, 0, 0.25], ["Ge", "8g", 0, 0.2429, 0.25], ["Ge", "8j", 0.1465, 0.1044, 0]], "relaxed_in": "r²SCAN", "starting_structure": "a calculated one from the Alexandria database"}, "ground_state": {"method": "r²SCAN", "program": "our DFT code", "energy_above_hull_meV_per_atom": 17, "magnetic_order": "none"}, "notes_on_the_results": {"notes": ["By Löwdin's projections, Ge1's p orbital along the axis of Vzz holds 1.07 electrons, and the two across it 0.91 each on average; Ge2's p orbital along the axis of Vzz holds 1.07 electrons, and the two across it 0.85 each on average; Ge3's p orbital along the axis of Vzz holds 1.10 electrons, and the two across it 0.91 each on average. These counts move charge from anions to cations, so they compare only between sites with like neighbours, and to about 0.03 electron. In our tests such counts followed large changes of a gradient, but not always those of about 10%.", "The gradient at Ni1 and Ni2 is less sure than the known error says. In our repeats of gradients over 0.3 × 10²¹ V/m² that passed our other checks, our DFT code's and VASP's sizes differed by over a quarter at 17 of 48 sites of Ni and 12 of 44 of Ir, against 4% of all others.", "At Sr, Ni1 and Ni2, a coarser mesh of k-points may change the gradient by up to a quarter, or by 0.04 × 10²¹ V/m² where it is small."]}, "run_times": {"this_property": ["Our DFT code, r²SCAN single point with electric field gradients, 2 runs (20 atoms): 22 s (288 k-points) and 34 s (576 k-points) on 16 vCPUs (AMD EPYC).", "Our DFT code, r²SCAN single point (20 atoms, 288 k-points): 22 s on 16 vCPUs (AMD EPYC).", "Together these used 21 vCPU-minutes."]}}